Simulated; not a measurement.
{"material": "amorphous Hf₅₂Al₂₄Zr₂₄ oxide", "family": "amorphous high-κ oxides", "design": {"base": "Hf", "second": "Zr", "second_percent": 24, "third": "Al", "third_percent": 24, "fourth": null, "fourth_percent": 0, "nitrogen": 0}, "nominal_atomic_percent": {"Al": 8.33, "Hf": 18.06, "O": 65.28, "Zr": 8.33}, "method": "One cell of this glass, which learned potentials quenched from the melt and DFT then relaxed. One cell's values scatter about the glass's. Springs kept the hot anions from pairing. So fast a quench leaves more disorder than a real glass has, and the composition may really crystallise or unmix. VASP then calculated the cells in r²SCAN+rVV10 at one k-point, without spin. A cell counts as relaxed if no force is over 0.15 eV/Å. A learned potential proposes how the ions follow a strain or a field, and directions in which it slides are pinned. That can leave one cell's modulus a fifth too high. The moduli are Voigt's averages, an upper bound. Neighbours are counted within 1.32 times the cation's usual distance to its three nearest anions, and their means are over the cations. The mean bond length averages each kind of bond's median. The formation energy is from the elements' crystals and molecules, whose runs had their own cutoff and k-meshes, with no correction. The electrons' responses are plain r²SCAN's. The spectrum is of independent electrons on a finer mesh, with the empty bands raised by HSE06's shift. Tauc's line is fitted where α is 30,000 to 200,000 per cm, and no gap is given where it ends well below the cells' lowest transitions. The index is at 633 nm, from ε∞ in a finite field, with that spectrum's dispersion.", "check_against_measurements": {"summary": "Against measurements on dense films and bulk glasses of oxides and oxynitrides, this method's mean error, and its root-mean-square error in a change, were: density 1% low and 5% (45 cases); Young's modulus 18% low and 21% (29 cases); index 1% high and 3% (34 cases); dielectric constant κ 3% low and 37% (76 cases); Tauc gap 13% low and 23% (31 cases, and 1 with no value). Over amorphous materials of all sorts, they were 1% high and 2% for 50 bond lengths, and 1% high and 13% for 53 coordination numbers. No formation energy or thermal conductivity was compared.", "properties": {"density": {"bar": "met", "least_change_taken_as_resolved": "12%"}, "Young's modulus": {"bar": "missed, with an error in a change of 21% (23% among films), against a bar of 11% and 64% for predicting no change", "least_change_taken_as_resolved": "26%"}, "refractive index": {"bar": "missed, with an error in a change of 4.1% among films, against a bar of 3.5% and 19% for predicting no change", "least_change_taken_as_resolved": "7%"}, "dielectric constant κ": {"bar": "missed, with an error in a change of 37% (45% among films), against a bar of 15% and 90% for predicting no change", "least_change_taken_as_resolved": "57%"}, "Tauc gap": {"bar": "missed, with an error in a change of 23%, against a bar of 9% and 39% for predicting no change", "least_change_taken_as_resolved": "26%"}, "mean bond length": {"bar": "missed, with an error in a change of 2.7% among films, against a bar of 2% and 22% for predicting no change", "least_change_taken_as_resolved": "4%"}, "mean coordination number": {"bar": "missed, with an error in a change of 13% (15% among films), against a bar of 10% and 69% for predicting no change", "least_change_taken_as_resolved": "17%"}}}, "atoms_in_the_cell": {"Al": 8, "Hf": 18, "O": 66, "Zr": 9}, "density_g_per_cm3": 7.166, "youngs_modulus_gpa": 164.297, "mean_coordination": 5.971, "mean_bond_length_angstrom": 2.062, "formation_energy_ev_per_atom": -3.584, "bulk_modulus_gpa": 135.943, "shear_modulus_gpa": 63.261, "failures": [], "structure_from_the_learned_potential": {"cubic_cell_side_angstrom": 10.721, "positions_angstrom": {"Al": [[2.745, 2.548, 10.367], [8.691, 6.498, 1.635], [1.888, 2.614, 7.469], [7.849, 7.033, 7.076], [8.14, 7.56, 9.906], [7.929, 4.814, 5.42], [1.126, 10.183, 3.817], [0.089, 8.236, 1.341]], "Hf": [[3.056, 0.217, 6.169], [8.662, 3.987, 10.479], [5.647, 1.286, 8.443], [10.298, 5.28, 7.967], [9.393, 10.059, 7.887], [6.683, 9.644, 5.945], [8.432, 2.21, 6.955], [4.795, 8.815, 8.693], [5.178, 0.482, 3.054], [4.77, 3.088, 5.722], [1.67, 5.152, 4.728], [1.877, 7.904, 6.666], [1.566, 10.132, 9.132], [5.702, 5.938, 0.148], [8.404, 10.34, 3.184], [2.239, 2.335, 3.093], [2.834, 8.437, 1.221], [7.297, 10.504, 0.155]], "O": [[2.2, 3.494, 8.979], [5.249, 6.276, 4.03], [3.962, 5.584, 9.945], [3.791, 7.225, 7.715], [2.952, 6.469, 5.527], [8.818, 6.74, 8.496], [10.324, 0.343, 9.368], [3.256, 9.026, 10.075], [4.429, 2.18, 9.931], [3.121, 3.649, 4.523], [9.04, 1.465, 3.366], [2.914, 9.465, 7.674], [6.203, 7.608, 9.823], [9.094, 10.462, 1.254], [1.906, 1.046, 10.343], [9.725, 5.0, 1.607], [1.362, 8.858, 2.598], [1.362, 7.008, 0.72], [3.659, 2.112, 7.144], [9.298, 7.783, 0.502], [8.855, 3.318, 5.379], [2.006, 9.375, 5.258], [8.305, 5.281, 3.751], [6.346, 2.588, 7.064], [4.352, 4.745, 6.856], [4.115, 9.594, 2.543], [1.292, 6.363, 8.039], [6.531, 1.143, 1.685], [1.073, 0.773, 2.376], [1.879, 5.741, 2.903], [9.788, 0.868, 6.698], [9.138, 5.979, 6.181], [4.476, 1.188, 4.843], [4.077, 1.917, 2.189], [7.914, 5.894, 0.022], [7.587, 8.455, 4.2], [6.355, 3.751, 4.665], [6.895, 6.647, 2.02], [9.786, 2.589, 0.802], [8.987, 3.598, 8.33], [8.556, 8.643, 6.49], [6.767, 9.472, 1.934], [5.039, 10.44, 7.17], [9.837, 7.388, 2.744], [1.889, 1.005, 4.619], [0.849, 9.462, 0.241], [6.248, 8.021, 7.252], [5.089, 8.673, 5.001], [8.175, 9.325, 9.446], [5.588, 10.347, 9.751], [10.087, 9.674, 4.184], [0.579, 3.595, 3.438], [7.175, 1.63, 9.919], [6.766, 5.774, 6.362], [6.829, 0.219, 4.37], [0.392, 8.953, 7.804], [0.569, 6.923, 5.33], [6.479, 4.115, 10.078], [5.042, 4.46, 1.559], [1.612, 0.887, 7.523], [7.538, 3.621, 1.761], [10.48, 4.904, 9.905], [7.451, 0.31, 7.417], [2.107, 3.361, 1.091], [1.096, 4.039, 6.684], [4.447, 7.253, 1.45]], "Zr": [[1.003, 5.097, 1.261], [3.048, 5.306, 8.295], [6.32, 4.881, 3.032], [9.27, 3.339, 3.06], [9.553, 7.692, 4.667], [5.771, 2.74, 0.676], [5.634, 8.072, 2.997], [4.965, 6.71, 6.011], [0.021, 0.83, 0.636]]}}, "structure_relaxed_by_dft": {"cubic_cell_side_angstrom": 10.713, "positions_angstrom": {"Al": [[2.741, 2.545, 10.357], [8.689, 6.504, 1.624], [1.869, 2.604, 7.464], [7.844, 7.028, 7.074], [8.136, 7.556, 9.893], [7.916, 4.801, 5.423], [1.118, 10.177, 3.817], [0.092, 8.236, 1.337]], "Hf": [[3.056, 0.208, 6.165], [8.655, 3.984, 10.473], [5.636, 1.292, 8.455], [10.291, 5.274, 7.957], [9.393, 10.043, 7.881], [6.678, 9.648, 5.946], [8.425, 2.2, 6.961], [4.795, 8.811, 8.681], [5.177, 0.485, 3.062], [4.763, 3.079, 5.722], [1.654, 5.144, 4.707], [1.874, 7.892, 6.658], [1.573, 10.113, 9.123], [5.701, 5.937, 0.147], [8.4, 10.334, 3.168], [2.233, 2.343, 3.093], [2.833, 8.453, 1.224], [7.293, 10.49, 0.154]], "O": [[2.193, 3.492, 8.972], [5.224, 6.283, 4.02], [3.961, 5.581, 9.93], [3.789, 7.22, 7.704], [2.944, 6.435, 5.547], [8.818, 6.73, 8.49], [10.309, 0.332, 9.367], [3.26, 9.028, 10.062], [4.427, 2.186, 9.94], [3.115, 3.643, 4.526], [9.029, 1.461, 3.344], [2.92, 9.446, 7.659], [6.204, 7.614, 9.817], [9.091, 10.458, 1.242], [1.908, 1.041, 10.324], [9.723, 5.009, 1.617], [1.359, 8.846, 2.603], [1.366, 7.01, 0.705], [3.646, 2.11, 7.144], [9.293, 7.791, 0.491], [8.834, 3.302, 5.38], [1.993, 9.362, 5.255], [8.297, 5.273, 3.759], [6.342, 2.566, 7.056], [4.372, 4.74, 6.848], [4.101, 9.6, 2.533], [1.289, 6.352, 8.019], [6.536, 1.134, 1.685], [1.08, 0.769, 2.378], [1.864, 5.708, 2.874], [9.786, 0.864, 6.684], [9.134, 5.961, 6.181], [4.488, 1.177, 4.861], [4.092, 1.934, 2.214], [7.909, 5.894, 0.02], [7.563, 8.446, 4.203], [6.352, 3.747, 4.664], [6.896, 6.641, 2.022], [9.787, 2.603, 0.8], [8.99, 3.594, 8.332], [8.557, 8.628, 6.479], [6.752, 9.473, 1.933], [5.041, 10.431, 7.173], [9.821, 7.398, 2.737], [1.905, 0.998, 4.614], [0.862, 9.468, 0.254], [6.254, 8.018, 7.249], [5.067, 8.688, 5.006], [8.164, 9.316, 9.424], [5.585, 10.342, 9.742], [10.07, 9.67, 4.179], [0.569, 3.571, 3.482], [7.173, 1.626, 9.919], [6.764, 5.779, 6.348], [6.83, 0.221, 4.37], [0.395, 8.94, 7.799], [0.563, 6.909, 5.315], [6.478, 4.114, 10.07], [5.039, 4.468, 1.559], [1.611, 0.873, 7.523], [7.531, 3.621, 1.763], [10.48, 4.911, 9.905], [7.453, 0.301, 7.41], [2.092, 3.337, 1.093], [1.074, 4.027, 6.681], [4.453, 7.264, 1.436]], "Zr": [[0.995, 5.099, 1.194], [3.051, 5.302, 8.275], [6.31, 4.891, 3.036], [9.267, 3.344, 3.077], [9.535, 7.681, 4.665], [5.781, 2.742, 0.696], [5.62, 8.074, 2.996], [4.958, 6.711, 6.001], [0.031, 0.842, 0.629]]}}, "run_times": ["melt and quench on the learned potential PET-MAD-S 1.6 (with VASP's single points, to correct its pressure), 6 runs (98 to 103 atoms): 6,164 to 8,013 s each on 4 vCPUs (AMD EPYC).", "r²SCAN+rVV10 relaxation in VASP, 6 runs (98 to 103 atoms): 296 to 841 s each on 16 vCPUs (AMD EPYC, Intel Xeon).", "r²SCAN response to a field in VASP, 4 runs (98 to 101 atoms): 736 to 2,534 s each on 16 vCPUs (AMD EPYC, Intel Xeon).", "r²SCAN+rVV10 force constants in VASP, 4 runs (98 to 101 atoms): 686 to 895 s each on 16 vCPUs (AMD EPYC).", "r²SCAN+rVV10 elastic constants in VASP, 6 runs (98 to 103 atoms): 698 to 1,223 s each on 16 vCPUs (AMD EPYC, Intel Xeon).", "HSE06 levels in VASP, 4 runs (98 to 101 atoms): 194 to 295 s each on 16 vCPUs (AMD EPYC, Intel Xeon).", "r²SCAN optical spectrum in VASP, 4 runs (98 to 101 atoms): 548 to 759 s each on 16 vCPUs (AMD EPYC)."]}